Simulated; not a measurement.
{"formula": "Ni4AuGa3", "space_group": "P4/mmm", "property": "orbital make-up of the electronic states", "method": {"name": "r²SCAN, with Löwdin's projections of the states", "program": "our DFT code", "known_error": "In our tests on 61 crystals, our DFT code and VASP agreed within 0.05 eV on a centre and 1 point on a share nine times in ten, but another choice of orbitals often changes a share by 10 to 60% of itself, and typically moves a centre by 0.1 eV, or by 0.3 for an early metal's d and 0.7 for a metal's p."}, "notes": ["Our DFT code projects the states on free atoms' orbitals, made orthogonal by Löwdin's method, and our own script averages over energy, so counts and shares are approximate.", "A shell's centre is the mean energy of the middle 80% of its filled states, over all its element's atoms, and its marks are the means around their 10% and 90% points. Its count includes its share of the bonds, so a formally empty shell has one too.", "Energies are from the Fermi level, and states are counted down to −12 eV, or −17 for Ga 4s and Ga 4p. A shell may have gaps between its marks, so its centre is a mean and needn't be a level. Weight in a distant band can pull a mark far out, and the centre too.", "Densities of states are of both spins, and are converged to about 5%, except beside narrow peaks and in dips. Those at the Fermi level are averaged over about 0.1 eV, so beside a steep edge they take in its tail.", "The rest of the states lies in shells that aren't named, such as most elements' outer s, or in no orbital, as between the atoms. Most metals' empty p shells aren't projected on, so their neighbours' counts and shares take in part of that weight.", "These states are calculated without spin–orbit coupling, which would split Au 5d."], "values": {"filled_shells": {"Ni 3d": {"electrons_per_atom": 8.9, "centre_eV": -1.96, "lower_mark_eV": -3.8, "upper_mark_eV": -0.9}, "Au 5d": {"electrons_per_atom": 9.6, "centre_eV": -5.4, "lower_mark_eV": -6.5, "upper_mark_eV": -2.6}, "Ga 4s": {"electrons_per_atom": 1.2, "centre_eV": -7.68, "lower_mark_eV": -10.7, "upper_mark_eV": -3.2}, "Ga 4p": {"electrons_per_atom": 2.5, "centre_eV": -4.65, "lower_mark_eV": -8.9, "upper_mark_eV": -1.4}}, "states_at_the_fermi_level_per_eV_per_atom": 0.54, "mean_states_per_eV_per_atom_in_ranges_from_the_fermi_level": {"−1.5 to 0 eV": 1.05, "−0.3 to 0 eV": 0.58, "0 to 0.3 eV": 0.47, "0 to 1.5 eV": 0.33}, "shares_at_the_fermi_level_percent": {"Ni 3d": 64, "Ga 4p": 22, "Au 5d": 4, "Ga 4s": 3, "the rest": 8}, "states_at_the_fermi_level_per_eV_per_atom_of_its_element": {"Ni 3d": 0.7, "Au 5d": 0.16, "Ga 4s": 0.037, "Ga 4p": 0.31}}, "structure": {"cell": {"a": 3.942, "c": 6.405}, "sites": [["Ni", "4i", 0, 0.5, 0.2724], ["Au", "1a", 0, 0, 0], ["Ga", "1b", 0, 0, 0.5], ["Ga", "1c", 0.5, 0.5, 0], ["Ga", "1d", 0.5, 0.5, 0.5]], "relaxed_in": "r²SCAN", "starting_structure": "a calculated one from the Alexandria database"}, "ground_state": {"method": "r²SCAN", "program": "our DFT code", "energy_above_hull_meV_per_atom": 56, "magnetic_order": "none"}, "notes_on_the_results": {"notes": ["Within 1.5 eV of the Fermi level the density of states, per eV and atom and averaged over about 0.1 eV, is highest (2.77) at the lower end of that range. Within 1.5 eV of the Fermi level it is lowest (0.25) at the upper end of that range."]}, "run_times": {"this_property": ["Our DFT code, r²SCAN single point with density of states (8 atoms, 486 k-points, 2,890-point k-mesh for the density of states): 42 s on 4 vCPUs (AMD EPYC)."]}}